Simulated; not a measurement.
{"formula": "Sc4AgAl3", "space_group": "I4/mmm", "property": "relaxed structure and formation energy", "method": {"name": "r²SCAN", "program": "dft", "known_error": "On alloys and other crystals with few anions or none in our tests, it missed measured formation enthalpies by 0.05 eV per atom and volumes by 1.5% on average. Its competing phases and elements may have used any of our builds. Put on one zero, their energies agreed within 0.13 meV per atom in nine of ten, but about one magnetic run in fifty ended in another state."}, "notes": ["A learned potential took the relaxation's first steps, and DFT finished it. No distortion of lower symmetry was looked for, except any that an order of spins or orbitals brings, so the crystal may be unstable against one.", "The hull is built from a list of measured and predicted phases of these elements, in the same method. Most of those were relaxed by a learned potential and then loosely by DFT, which in a few left the potential's cell as it was.", "In our tests the cohesive energies of 22 transition metals missed by 0.4 eV per atom on average, and a compound carries its elements' errors in proportion.", "The states at the Fermi level are averaged over about 0.1 eV.", "A label such as Al1 counts that element's sites, in the structure's order.", "The formation energy is relative to hcp Sc (ferromagnetic in r²SCAN, unlike the real metal; the moments lower that metal by about 40 meV per Sc atom), fcc Ag and fcc Al."], "structure": {"cell": {"a": 4.788, "c": 13.689}, "sites": [["Sc", "8g", 0, 0.5, 0.125], ["Ag", "2a", 0, 0, 0], ["Al", "2b", 0, 0, 0.5], ["Al", "4e", 0, 0, 0.2493]], "relaxed_in": "r²SCAN", "before_relaxation": {"source": "a guess, made by putting other elements into another crystal's structure, and relaxing or resizing it with learned potentials", "space_group": "I4/mmm", "cell": {"a": 4.793, "c": 13.601}, "sites": [["Sc", "8g", 0, 0.5, 0.125], ["Ag", "2a", 0, 0, 0], ["Al", "2b", 0, 0, 0.5], ["Al", "4e", 0, 0, 0.2498]]}}, "values": {"formation_energy_eV_per_atom": -0.418, "energy_above_hull_meV_per_atom": 9, "cohesive_energy_eV_per_atom": 4.14, "band_gap_eV": 0.0, "states_at_fermi_level_per_eV_per_atom": 0.6, "unenhanced_sommerfeld_coefficient_mJ_per_K2_per_mol_of_atoms": 1.41, "density_g_per_cm3": 3.9, "volume_Å3_per_atom": 19.61, "magnetic_order": "none", "dimensions_of_bonding": 3, "is_polar": false, "nearest_neighbours_Å": {"Sc–Ag": 2.94, "Sc–Al": 2.94}, "neighbours": {"Sc": "6 Al (4 at 2.94 and 2 at 2.95 Å), 2 Ag at 2.94 Å and 6 Sc (4 at 3.39 and 2 at 3.42 Å)", "Ag": "8 Sc at 2.94 Å and 6 Al (4 at 3.39 and 2 at 3.41 Å)", "Al1": "8 Sc at 2.94 Å and 4 Ag at 3.39 Å", "Al2": "8 Sc (4 at 2.94 and 4 at 2.95 Å), 5 Al (4 at 3.39 and 1 at 3.43 Å) and 1 Ag at 3.41 Å"}, "lowest_mixture_of_other_formulas": [{"formula": "ScAl", "space_group": "Pbam", "share_of_atoms": 0.625, "formation_energy_eV_per_atom": -0.479, "structure_is_from": "OQMD"}, {"formula": "Sc3Ag2Al", "space_group": "Cmmm", "share_of_atoms": 0.375, "formation_energy_eV_per_atom": -0.342, "structure_is_by_analogy": true}], "energy_above_that_mixture_meV_per_atom": 9}, "notes_on_the_results": {"notes": ["Another structure of this formula, one from Alexandria in space group Pmmm, lies 1 meV per atom above the crystal, which counts as a tie, and has nearly the same volume.", "The relaxed crystal is itself among the listed phases, one built by analogy with a form of Sc₄ReAl₃.", "No lower state came from starting with parallel or opposed spins."]}, "run_times": {"relaxation_and_ground_state": ["The learned potential PET-MAD, first guess at the structure, which DFT may not use (8 atoms): 13 s on 4 vCPUs (AMD EPYC).", "r²SCAN single point, 11 runs: from 7 s (8 atoms, 75 k-points, spin-polarised) to 22 s (16 atoms, 128 k-points, spin-polarised, light settings) on 4 vCPUs (AMD EPYC), summing to 2.5 min.", "r²SCAN relaxation (8 atoms, 243 k-points, 5 steps): 14 s on 4 vCPUs (AMD EPYC).", "r²SCAN single point with band energies (8 atoms, 256 k-points, bands at 153 k-points): 17 s on 4 vCPUs (AMD EPYC).", "Together these used 13 vCPU-minutes."]}}